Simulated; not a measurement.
{"formula": "YSc3Ag2", "space_group": "Pmc2_1", "property": "optical response and colour of a metal", "method": {"name": "r²SCAN", "program": "our DFT code", "known_error": "In our tests on 21 metals, its reflectance near 633 nm missed the measured one by 4 percentage points in the median, but by 19 to 28 in copper, TiN and AuAl₂, and in an earlier test by 38 in VN."}, "notes": ["The spectrum is that of independent particles, without local fields or spin–orbit coupling. The free electrons' damping isn't calculated, but taken as 0.1 eV. The transitions between bands are smeared by 0.1 eV, and their lifetimes, which would smooth peaks and dips, are left out.", "A reflectance is a flat surface's at normal incidence, and the colour is that of its mirror reflection in daylight. They and ε are means over polarisations. The film is free-standing and has that mean ε, and the sunlight is AM1.5G. The sphere is far smaller than the wavelength, and a value for a range is a mean over photon energy.", "r²SCAN puts the filled d bands of Ag too high, so any transitions from them begin too low, in a true metal by some tenths of an eV.", "The lowest plasmon is taken as the first energy at which ε₁ rises through zero with an ε₂ under 2, or under 5 if that zero is sharp. The strongest peak of energy loss can lie far higher. Over 8 eV ε₁ often grazes zero, so the plasmon can be many eV wide, and another zero could have counted. Its energy hasn't been tested against measurement."], "values": {"unscreened_plasma_energy_of_free_electrons_eV": 1.66, "least_unscreened_plasma_energy_over_polarisations_eV": 1.41, "polarisation_of_plasmon_and_onset": "along a", "lowest_plasmon_eV": 12.05, "interband_onset_eV": null, "reflectance_percent": {"450 nm": 49, "550 nm": 48, "633 nm": 52, "650 nm": 53}, "permittivity_at_633_nm": {"ε1": -2.8, "ε2": 14}, "interband_ε2": {"0.5 eV": 52, "0.75 eV": 38, "1 eV": 32, "1.25 eV": 29, "1.5 eV": 24, "2 eV": 13, "3 eV": 8.6, "5 eV": 3.9}, "plasmonic_quality_−ε1/ε2_at_633_nm": 0.2, "colour_CIELAB": {"L*": 75, "a*": 2, "b*": 0, "C*": 2}, "sunlight_absorbed_by_an_opaque_piece_percent": 45, "daylight_through_a_10_nm_film_percent": 33, "width_of_hyperbolic_range_eV": 0.0, "absorption_of_a_small_sphere_in_water_um2_per_um3": {"400 to 700 nm": 22, "700 to 1350 nm": 6.0}, "mean_interband_ε2_from_800_to_2500_nm": 34}, "structure": {"cell": {"a": 4.808, "b": 8.537, "c": 6.767}, "sites": [["Y", "2a", 0, 0.0659, 0], ["Sc", "2a", 0, 0.3336, 0.3693], ["Sc", "2b", 0.5, 0.1818, 0.6672], ["Sc", "2b", 0.5, 0.4372, 0.0404], ["Ag", "2a", 0, 0.3559, 0.7713], ["Ag", "2b", 0.5, 0.1518, 0.265]], "relaxed_in": "r²SCAN", "starting_structure": "a calculated one from the Alexandria database"}, "ground_state": {"method": "r²SCAN", "program": "our DFT code", "energy_above_hull_meV_per_atom": 14, "magnetic_order": "none"}, "repeats": [{"of": "a metal's optical spectrum", "report": ["Where the record gives no value, any figure that this repeat has for it isn't a value either.", "Optical spectrum by independent particles, in VASP with r²SCAN, on the structure that r²SCAN relaxed in our DFT code, without local fields or spin–orbit coupling. It takes from our DFT code what the highest bands add to ε₁. The free electrons' damping isn't calculated, but taken as 0.1 eV. VASP smears the transitions by 0.25 eV, against 0.1 in our DFT code, so more of the lowest ones' absorption can show at 0.5 eV.", "The free electrons' plasma energy is 1.65 eV (1.8 along a, 1.4 along b and 1.7 along c). The plasmon is given for light polarised along a, where the crystal conducts best. That polarisation's ε₁ first rises through zero at 0.15 eV, but with an ε₂ of 142 that is too damped to count as a plasmon. The lowest zero that is sharp, or has little loss, is the plasmon at 12.03 eV.", "The transitions between bands give a mean ε₂ of 58 at 0.5 eV, 33 at 1 eV, 14 at 2 eV, 9.1 at 3 eV and 4.2 at 5 eV. Up to 8 eV, it has a peak of 6.7 at 6.4 eV. For light polarised along a, their ε₂ is already over 1 at 0.3 eV, the lowest energy that is looked at, so no onset is given. A clear window, in which it stays under 1 just above the plasmon, is looked for only where the plasmon lies under 5 eV.", "At 633 nm (1.96 eV) the mean ε is −2.6 + 15i, so that −ε₁/ε₂ is 0.17, and a flat surface reflects 52%, as a mean over polarisations. By axis it reflects 47% along a, 56% along b and 54% along c, a contrast of 9 points.", "It reflects 48% at 450 nm, 49% at 550 nm and 53% at 650 nm. In daylight that is a lightness L* of 76, with a* = 2 (red is positive and green negative) and b* = 2 (yellow is positive and blue negative), for a chroma of 3.", "An opaque piece absorbs 45% of sunlight (AM1.5G), and a free film 10 nm thick, with its ε averaged over directions, would pass 33% of daylight.", "A sphere of it in water, far smaller than the wavelength, has a cross-section for absorption, in μm² for each μm³, of 22 from 400 to 700 nm and 5.8 from 700 to 1350 nm, as means over photon energy. Between 0.5 and 5 eV its most prominent peak is at 4.76 eV, where it is 77 and ε is −1.0 + 4.1i for the polarisation that absorbs most. The sphere's plasmon needs ε₁ near −3.5 and a small ε₂.", "From 800 to 2500 nm the transitions between bands give a mean ε₂ of 35. Within that range their ε₂ is 58 at 0.5 eV, 41 at 0.75 eV, 33 at 1 eV, 29 at 1.25 eV and 24 at 1.5 eV.", "From 4.11 eV to 5.07 eV, ε₁ is negative for one polarisation and positive for another, and that is the widest of several such stretches. But to count as hyperbolic it has to be larger in size than ε₂ in both, and no such range is 0.05 eV wide. Within that stretch it comes nearest at 4.76 eV, where ε is 1.2 + 4.6i along a, −1.1 + 4.7i along b and −1.0 + 4.1i along c.", "These values are from the mean of the spectra on several k-meshes, whose plasma energies are 1.6, 1.7 and 1.7 eV."]}], "notes_on_the_results": {"notes": ["The free electrons' plasma energy is 1.66 eV (1.9 along a, 1.4 along b and 1.6 along c). The plasmon is given for light polarised along a, where the crystal conducts best. That polarisation's ε₁ first rises through zero at 0.65 eV, but with an ε₂ of 36 that is too damped to count as a plasmon. The lowest zero that is sharp, or has little loss, is the plasmon at 12.05 eV.", "Up to 8 eV, the mean ε₂ of the transitions between bands has a local peak of 7.1 at 6.3 eV. For light polarised along a, the ε₂ of the transitions between bands is already over 1 at 0.3 eV, the lowest energy that is looked at, so no onset is given. A clear window, in which it stays under 1 just above the plasmon, is looked for only where the plasmon lies under 5 eV.", "At 633 nm, by axis, ε is 0.02 + 12i along a, −5.0 + 14i along b and −3.5 + 16i along c. Depending on the polarisation, it reflects 45% along a, 56% along b and 55% along c, a contrast of 12 points by the unrounded values.", "Between 0.5 and 5 eV, a small sphere of it in water absorbs with its most prominent peak at 4.76 eV, where its cross-section for each volume is 80 μm² per μm³ and ε is −1.2 + 4.0i for the polarisation that absorbs most. The sphere's plasmon needs ε₁ near −3.5 and a small ε₂.", "From 4.06 eV to 5.07 eV, ε₁ is negative for one polarisation and positive for another, and that is the widest of several such stretches. But to count as hyperbolic it has to be larger in size than ε₂ in both, and no such range is 0.05 eV wide. Within that stretch it comes nearest at 4.80 eV, where ε is 1.3 + 4.5i along a, −1.2 + 4.3i along b and −1.1 + 3.8i along c."]}, "run_times": {"this_property": ["Our DFT code, r²SCAN single point with independent-particle optics (12 atoms, 210 k-points, 105-point k-mesh for the optics, 201 bands, k·p interpolation between the k-points): 3.3 min on 4 vCPUs (Intel Xeon)."]}}